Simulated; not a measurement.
{"fragment": "CH3NH", "formula": "CH4N", "face": "Al₃Ti(110)", "about": "Part of a network of reactions for the thermal atomic layer deposition of Al3Ti on itself. The slab was cut from the crystal at rev-vdW-DF2's lattice (a = 3.833, c = 8.610 Å), and is 8.1 Å thick, with its lowest 57% of atoms held and Al outermost. In rev-vdW-DF2 it had the lowest surface energy of 23 endings of 9 low-index faces that aren't polar, each in its smallest cell, at chemical potentials midway between those of the film's equilibria with its two neighbouring solids. In rev-vdW-DF2's tests of this slab with Cl, CO and an adatom, a finer k-mesh than the energies' moved an energy of adsorption by up to 0.03 eV (1.9%), a wider cell (where the site was the same) by 0.007 eV (0.5%), and more held layers by 0.07 eV (4.5%), where the percentages are of those energies' mean size.", "method": "Plane-wave PAW DFT. rev-vdW-DF2 made the structures and vibrations, from starts that learned potentials proposed, and r²SCAN+rVV10, optB88-vdW and RPBE are single points on those structures. optB88-vdW is close kin to rev-vdW-DF2, so their agreement shows little, and RPBE has no dispersion, so it binds large fragments too weakly. A star marks what is adsorbed. Each fragment is alone in its cell on a clean face, where a film that grows is crowded and rough. Energies are electronic, with no zero-point energy unless they say so. The slab is Al66Ti18, with its lowest 48 atoms held, in a cell of 1.40 nm² by 25 Å, with a dipole correction. Its k-mesh is 2×2 shifted for structures and 3×3 shifted for energies, which are extrapolated from a Gaussian smearing of 0.2 eV. Each energy had a search for lower electronic states. rev-vdW-DF2's also tested for a magnet, and the other methods have spin only where it found one. Free molecules and solids were relaxed in rev-vdW-DF2 too, in cells and meshes of their own, and each method has one cutoff for them and the slab. Atoms count as bonded within 1.22 times the sum of their covalent radii plus 0.1 Å, and hollows of different stacking aren't told apart. Wavenumbers are with the slab held still, so by the reduced mass the stretch of a bond to one of its atoms is too low, by up to about half where that atom is much the lighter.", "search": "The learned potential PET-MAD relaxed 40 starts, which were made by docking it at random sites. It then tried 16 changes to the lowest. Another learned potential relaxed 96 more starts. DFT relaxed 3 of the proposed structures.", "known_errors": ["Against 9 binding energies of H, O and small molecules on Ru, Rh and Ir, derived from measurements, the mean absolute error was 0.33 eV (29% of the mean size) in rev-vdW-DF2, 0.49 (43%) in r²SCAN+rVV10, 0.33 (29%) in optB88-vdW and 0.29 (25%) in RPBE. In rev-vdW-DF2, all of them were too strong. RPBE's error is mostly that of NH₃ and two alkanes, which it binds too weakly or not at all. In rev-vdW-DF2, 7 differences between them of over 0.2 eV (0.61 on average) were 25% off, and 100% had the right sign. So rev-vdW-DF2 missed our pass mark (0.2 eV and 25%, with differences under 50% off and 85% right in sign). Trends between faces are barely tested. No measured case had a halogen, a precursor or a large ligand, or was on Mo or a compound.", "A random 75 early fragments were searched again, about three times as hard and from another seed. In rev-vdW-DF2 that found a state over 0.1 eV lower (3% of a mean formation energy) in 6 of them, by at most 0.8 eV. The larger ones among them had had about 50 to 65 starts on PET-MAD, where later ones have 112."], "first_starts_that_became_something_else_on_PET-MAD": {"CH2NH* + H*": 1}, "formation_energy_eV": {"reaction": "CH4(g) + NH3(g) → CH3NH* + 1.5 H2(g)", "rev-vdW-DF2": -0.16, "r²SCAN+rVV10": -0.11, "optB88-vdW": -0.24, "RPBE": 0.5, "range": "0.74 eV, 293% of their mean size (0.13 eV without RPBE)", "signs": "differ, but only by RPBE's"}, "in_rev-vdW-DF2": {"bonded": "N to 2 Al", "bonds_to_the_slab_Å": {"N5–Al(s)": [1.99, 1.99]}, "own_bonds_Å": {"C1–H2": 1.1, "C1–H3": 1.1, "C1–H4": 1.1, "C1–N5": 1.49, "N5–H6": 1.03}, "bader_charge_e": -0.91, "bader_charges_e": {"C1": 0.29, "H2": 0.01, "H3": 0.01, "H4": 0.01, "N5": -1.58, "H6": 0.35}, "work_function_eV": {"clean": 4.3, "with_it": 3.94}, "largest_move_of_a_slab_atom_Å": 0.1, "wavenumbers_cm-1": "85 140 158 239 373 407 816 975 1019 1107 1301 1397 1438 1450 2930 2996 3006 3318", "poses_and_their_eV_above_it_on_the_structures_mesh": [["N to 2 Al", 0.0], ["N to 2 Al", 0.04]], "structure_Å": "C1 0.00 0.00 2.56; H2 0.01 1.01 2.12; H3 0.89 -0.11 3.19; H4 -0.90 -0.10 3.18; N5 0.00 -1.00 1.45; H6 0.00 -1.95 1.85; Al(s) 1.41 -0.91 0.06; Al(s) -1.40 -0.91 0.05"}, "run_times": ["a search for a fragment's poses with the learned potential PET-MAD (90 atoms): 229 s on 16 vCPUs (AMD EPYC).", "relaxations with a learned potential, and not DFT (90 atoms): 15 s on one shared H100.", "rev-vdW-DF2 relaxation of a slab, 4 runs (84 to 90 atoms): 22 to 327 s each on 16 vCPUs (AMD EPYC, Intel Xeon).", "rev-vdW-DF2 single point on a slab, with a search for lower electronic states, 3 runs (84 to 90 atoms): 16 to 354 s each on 16 vCPUs (AMD EPYC).", "r²SCAN+rVV10 single point on a slab, with a search for lower electronic states, 2 runs (84 to 90 atoms): 87 to 116 s each on 16 vCPUs (AMD EPYC).", "optB88-vdW single point on a slab, with a search for lower electronic states, 2 runs (84 to 90 atoms): 23 to 54 s each on 16 vCPUs (AMD EPYC).", "RPBE single point on a slab, with a search for lower electronic states, 2 runs (84 to 90 atoms): 21 to 31 s each on 16 vCPUs (AMD EPYC).", "rev-vdW-DF2 force constants of an adsorbate by finite differences in the DFT code (90 atoms): 327 s on 16 vCPUs (AMD EPYC)."]}